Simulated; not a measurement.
{"formula": "Th2Ni7", "space_group": "R-3m", "property": "plasma frequency and Fermi velocity", "method": {"name": "r²SCAN", "program": "The DFT code and BoltzTraP2 26.3.1", "known_error": "In our tests on 28 metals, its plasma frequencies missed the measured ones by 13% in the median and were mostly too high, most of all in the magnets Fe and FeSn, at 1.7 and 2.6 times the measured."}, "notes": ["BoltzTraP2 interpolated the bands from 1909 irreducible k-points. The sums over the Fermi surface are at 300 K, without spin–orbit coupling. The plasma frequency is Drude's, unscreened. All electrons are taken to have one mean free path λ, which isn't calculated. Correlations that make electrons heavier are left out.", "These are the figures of the magnetic order that is given, and can change much with that order."], "caution": "The crystal's structure or ground state is in some doubt; see the notes after the results.", "structure": {"cell": {"a": 4.953, "c": 36.733}, "sites": [["Th", "6c", 0, 0, 0.355], ["Th", "6c", 0, 0, 0.4506], ["Ni", "3a", 0, 0, 0], ["Ni", "6c", 0, 0, 0.1122], ["Ni", "6c", 0, 0, 0.2213], ["Ni", "9d", 0.5, 0, 0.5], ["Ni", "18h", 0.1663, 0.8337, 0.7244]], "relaxed_in": "r²SCAN", "starting_structure": "a calculated one from the Materials Project"}, "values": {"plasma_frequency_eV": 2.14, "rms_fermi_velocity_1e5_m_per_s": 1.83, "resistivity_times_mean_free_path_1e-16_ohm_m2": 24.4, "lowest_plasma_frequency_eV": 2.02, "highest_plasma_frequency_eV": 2.35, "resistivity_times_mean_free_path_along_best_axis_1e-16_ohm_m2": 21.5, "resistivity_times_mean_free_path_along_worst_axis_1e-16_ohm_m2": 26.2, "spin_polarisation_of_current_percent": 18}, "ground_state": {"method": "r²SCAN", "program": "dft", "energy_above_hull_meV_per_atom": 0, "magnetic_order": "ferromagnetic", "kind_of_order_is_decided_in_this_method": false}, "notes_on_the_results": {"notes": ["The plasma frequency is 2.02 eV in the ab plane and 2.35 along c, with a root mean square of 2.14.", "The resistivity times λ is 26.2 × 10⁻¹⁶ Ω m² in the ab plane and 21.5 along c, with a harmonic mean of 24.4.", "The mean plasma frequency is 1.64 eV for the majority spin and 1.37 eV for the minority spin, which add in squares. In these sums the two spins have 0.20 and 0.55 states per eV and atom, with root-mean-square velocities of 2.74 and 1.37 × 10⁵ m/s. With one relaxation time, the current's spin polarisation is 18%, in favour of the majority spin.", "The remaining notes are on the crystal's structure and ground state.", "The magnetic order is undecided, since the lowest states are too close to rank with confidence. DFT often gives a metal weak moments that the real one lacks, so this one's may not be real."]}, "run_times": {"this_property": ["r²SCAN single point with band energies, 22 runs (18 atoms, 400 k-points, spin-polarised): from 42 s (bands at 48 k-points) to 1.7 min (bands at 243 k-points) on 16 vCPUs, summing to 28 min.", "BoltzTraP2, band interpolation and Boltzmann transport, 5 runs (18 atoms, 29 bands): from 6 s (48 irreducible k-points) to 31 s (1,909 irreducible k-points) on 4 vCPUs (Intel Xeon), summing to 63 s.", "Together these used 7.5 vCPU-hours."]}}